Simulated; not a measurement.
{"property": "capture of carriers at a defect's level", "host": "monoclinic HfO₂", "formula": "HfO2", "space_group": "P2_1/c", "defect": "Ca on a site of Hf next to Ta on a site of Hf", "symbol": "Ca_Hf–Ta_Hf", "level": "(-2/-3)", "series": ["Capture at the levels of Ca_Hf–Ta_Hf in monoclinic HfO₂", "Capture at the (-2/-3) level of Ca_Hf in monoclinic HfO₂, alone and with a neighbouring defect", "Capture at the (-2/-3) level of Ta_Hf in monoclinic HfO₂, alone and with a neighbouring defect"], "method": "Every value is calculated by DFT, and not measured, in our plane-wave PAW DFT code. Each is under its method's name: the screened hybrid HSE06; DD-r²SCAN, which is r²SCAN with a share of 1/ε∞ = 0.22 of unscreened exact exchange; the middle-range hybrid HISS; or plain r²SCAN, whose gap is too narrow. The cell has 144 sites, on r²SCAN's lattice, with one mean-value k-point and smooth cutoffs centred on 510 eV (HSE06 and HISS) and 540 eV (DD-r²SCAN and r²SCAN). Each charge's start came from a search of many sites, shapes and spins in r²SCAN and HSE06, on an earlier build. HSE06 relaxed those starts. To find two states that a downhill path joins, one charge's structure is then given the other charge and relaxed. Each method relaxed both states at those spins, and followed each along the line through the minima, with closed shells kept unpolarised. Lower electronic states were searched for at both minima's structures, and not at the other points. The points take a looser SCF tolerance than the default, which moved a test's energy by under 0.2 meV. Where the carrier leaves its orbital on the defect, the difference of the two curves is extended as a straight line. Levels have Kumagai and Oba's correction (Phys. Rev. B 89, 195205), and count from that method's own band edges. The ions beyond the cell are added, as a second vibration that a point charge displaces, to the relaxation energies, Huang–Rhys factors, light, barriers and cross-sections. Cross-sections follow Alkauskas, Yan and Van de Walle (Phys. Rev. B 90, 075202), on each method's anharmonic curves. All take HSE06's electron–phonon coupling with the bands within 26 meV of the edge, uncorrected for the cell's charge, and a point charge's Sommerfeld factor at HSE06's harmonic mean mass. That analysis is by our own code. There is no spin–orbit coupling, dispersion term, vibrational entropy or narrowing of the gap by vibrations.", "lab_check": {"result": "This kind missed most of the marks that were set before it was compared with measurements. Only its levels passed. The figures are HSE06's, mostly for Si, Ge and GaN, and no gate oxide or silicon nitride was checked.", "levels": "Passed in HSE06 and DD-r²SCAN, and missed in the other two. 55 of 57 were found, and missed by 0.13 eV on average (10% of the gap), and by up to 0.67. DD-r²SCAN's missed by 0.13, HISS's by 0.18 and r²SCAN's by 0.28. Differences within a host missed by 0.14 eV, which is 90% of their mean size, though those over 0.2 eV had the right sign in 93% of pairs. The only three in oxides (Ga₂O₃ and ZnO) were all about 0.4 eV too shallow (34 to 71% of their depth). HSE06's gaps of GaN and AlN are 8% too narrow, and the other hybrids' 5 to 16% too wide. Oxides' gaps may be further off.", "relaxation_energies": "Missed. 20 were too large by 0.17 eV on average (53% of the measured mean), as an offset and not a factor, and the other hybrids' were larger still. In GaN about 0.07 eV of that comes from how the measured ones are defined. Changes within a host were good to 28%, and those over 0.1 eV had the right sign in 96% of pairs. Ten phonon energies were 37% too low, largely as they leave out the ions beyond the cell.", "light": "Missed. All 16 energies were too low, by 0.45 eV on average (17%; DD-r²SCAN's missed by 12% and HISS's by 11%) and by up to 1.3 in ZnO, though changes over 0.2 eV within a host all had the right sign. Ten widths in GaN were within 11% on average, but their order was unreliable.", "cross_sections": "Missed badly. 30 of 44 got a value. The 16 that release under three times their relaxation energy were off by a median factor of 10, and by up to 10⁵. The other 14 were off by a median factor of about 6,000, and by up to 10¹⁰ or more, nearly all too low, as were all 7 at attractive centres.", "barriers": "Missed. The cross-sections' own had a value for only 11, which missed by 0.02 eV on average, or as much as their size. Of the 16 classical barriers on the curves, 8 were under 0.1 eV, and the rest were 0.12 to 2.3 eV. So a high barrier or a small cross-section here doesn't show that the real capture is slow."}, "known_error": "A random sample, of 69 levels of 25 defects, was repeated in HSE06 in a cell about twice as large, at one k-point. In gaps over 2 eV the levels moved by 0.3% of the gap on average, the relaxation energies by 1.5% of their mean and the barriers by 5% of theirs. In narrower gaps those were 1.3%, 7% and 27%, the last mostly in a few cases. Cross-sections typically moved under twofold, but at worst by over 10⁵ (in Ge). By the later, fuller set of those repeats, about one in nine distances between the minima, and one in seven Huang–Rhys factors, moved by 10% or more. Searching 26 crossings in all coordinates changed their barriers by about 20% of their mean, and lowered 5 by over 0.1 eV. In a small cell, VASP's HSE06 repeated 172 sums of the two relaxation energies to 0.3% of their mean in the wider gaps, and to 0.5% in the narrower. In one more it ended in another electronic state, and was 55% higher. A barrier that rests on an extended curve is rough. Searching 61 defects again, with three times the random moves, found a lower state at 7 of their 183 stable charges (4%).", "definitions": "Q is the mass-weighted distance along the straight line from the higher charge's minimum (x = 0) to the lower's (x = 1). A charge's relaxation energy is its energy at the other's structure above its own minimum. Its phonon energy is from the cell's curvature along Q about that minimum, and its Huang–Rhys factor counts the phonons in its relaxation. A barrier on the curves is the least classical energy at which the two states meet, with the carrier at its band's edge. Tunnelling or a crossing off the line can make a real activation energy far lower, and a repulsive centre's field adds to it. Marcus's is (released − λ)²/4λ, for the mean relaxation energy λ, where the two are within twofold. A capture is inverted if it releases more than the final charge's relaxation energy. Light's energies are vertical ones, between the level and that band's edge. They're given where they lie in the gap and both charges keep the carrier on the defect, and don't show that it glows. A width is at half height, for a Gaussian. It takes one vibration along the line for all those in the cell, and so is narrower than they would give wherever soft and stiff ones both take part. A cross-section is for direct capture by many phonons alone, into one final structure, and is the coefficient over √(3kT/m), with the density-of-states mass. It leaves out capture through excited or hydrogen-like states, other vibrations, Auger capture and light, so a real one can be far larger. The carrier is taken to be in its band, though many oxides trap holes by themselves. A host's atom between the sites, with an empty site beside it, has sometimes just swung aside by about 1 Å, with its bonds whole. A small v is a vacancy.", "notes_with_values_in_HSE06_unless_they_name_another_method": ["In this host HSE06 traps a hole with no defect, about 0.11 eV from its band's edge. So a defect binds one only by as much as its level is deeper than that.", "Some of these results are doubtful; see the notes after them."], "band_gap_eV": {"HSE06": 5.72, "DD-r²SCAN": 6.58, "HISS": 6.58, "r²SCAN": 4.59}, "level_above_valence_band_eV": {"HSE06": 5.66, "DD-r²SCAN": 6.09, "HISS": 6.36, "r²SCAN": 4.78}, "distance_between_the_minima_u½Å": {"HSE06": 1.65, "DD-r²SCAN": 1.61, "HISS": 1.56, "r²SCAN": 1.57}, "longest_move_of_an_atom_Å": {"HSE06": 0.09, "DD-r²SCAN": 0.1, "HISS": 0.1, "r²SCAN": 0.09}, "part_of_each_relaxation_energy_from_ions_beyond_the_cell_eV": 0.28, "states": [{"charge": -2, "net_spin_μB": 1, "structure_in_HSE06": "One Ca lies on a 7-fold site of Hf, with 7 O at 2.20 to 2.42 Å. One Ta lies on a 7-fold site of Hf, with 7 O at 1.96 to 2.26 Å. Those two atoms are 3.28 Å apart.", "relaxation_energy_eV": {"HSE06": 0.81, "DD-r²SCAN": 0.88, "HISS": 0.91, "r²SCAN": 0.7}, "phonon_energy_meV": {"HSE06": 40, "DD-r²SCAN": 44, "HISS": 47, "r²SCAN": 37}, "Huang_Rhys_factor": {"HSE06": 16.0, "DD-r²SCAN": 17.0, "HISS": 17.0, "r²SCAN": 15.0}}, {"charge": -3, "net_spin_μB": 2, "structure_in_HSE06": "One Ca lies on a 7-fold site of Hf, with 7 O at 2.18 to 2.44 Å. One Ta lies on a 7-fold site of Hf, with 7 O at 2.03 to 2.27 Å. Those two atoms are 3.31 Å apart.", "relaxation_is_a_rough_one_from_an_extended_curve_in": "r²SCAN", "relaxation_energy_eV": {"HSE06": 0.7, "DD-r²SCAN": 0.79, "HISS": 0.83, "r²SCAN": 0.61}, "phonon_energy_meV": {"HSE06": 38, "DD-r²SCAN": 42, "HISS": 45, "r²SCAN": 34}, "Huang_Rhys_factor": {"HSE06": 14.0, "DD-r²SCAN": 16.0, "HISS": 16.0, "r²SCAN": 13.0}}], "electron_capture": {"reaction": "Ca_Hf–Ta_Hf(-2) + e⁻ → Ca_Hf–Ta_Hf(-3)", "centre": "repulsive", "energy_released_eV": {"HSE06": 0.06, "DD-r²SCAN": 0.49, "HISS": 0.21, "r²SCAN": -0.2}, "barrier_on_the_curves_eV": {"DD-r²SCAN": 0.03}, "Marcus's_barrier_eV": {"HSE06": 0.16, "DD-r²SCAN": 0.03, "HISS": 0.12, "r²SCAN": 0.28}, "absorbed_light_that_frees_the_carrier_eV": {"HSE06": 0.87, "DD-r²SCAN": 1.37, "HISS": 1.13, "r²SCAN": 0.5}, "doubts_on_the_cross_section": "With the coupling at Ca_Hf–Ta_Hf(-2) instead, HSE06 gives 3.2e-20 cm².", "direct_multiphonon_cross_section_at_300_K_cm²": {"HSE06": 5.5e-22, "DD-r²SCAN": 9.9e-20, "HISS": 2.6e-21, "r²SCAN": 2.2e-24}, "its_range_among_the_hybrids_in_decades": 2.3, "in_HSE06": {"coupling_eV_per_u½Å": 0.015, "coupling_taken_at": "Ca_Hf–Ta_Hf(-3)", "Sommerfeld_factor_at_300_K": 0.00016, "coefficient_at_300_K_cm³_per_s": 5.2e-15, "cross_section_cm²": {"150 K": 3e-24, "450 K": 7.3e-21}, "its_activation_energy_near_300_K_eV": 0.18}}, "hole_capture": {"reaction": "Ca_Hf–Ta_Hf(-3) + h⁺ → Ca_Hf–Ta_Hf(-2)", "centre": "attractive", "energy_released_eV": {"HSE06": 5.66, "DD-r²SCAN": 6.09, "HISS": 6.36, "r²SCAN": 4.78}, "barrier_rests_on_an_extended_curve_in": "HSE06, DD-r²SCAN, HISS and r²SCAN", "barrier_on_the_curves_eV": {"HSE06": "over 2.5", "DD-r²SCAN": "over 2.5", "HISS": "over 2.5", "r²SCAN": "over 2.5"}, "Marcus's_barrier_eV": {"HSE06": "over 2.5", "DD-r²SCAN": "over 2.5", "HISS": "over 2.5", "r²SCAN": "over 2.5"}, "emitted_light_eV": {"HSE06": 4.85, "DD-r²SCAN": 5.21, "HISS": 5.45, "r²SCAN": 4.08}, "its_width_at_0_K_eV": {"HSE06": 0.5, "DD-r²SCAN": 0.53, "HISS": 0.55, "r²SCAN": 0.48}, "doubts_on_the_cross_section": "In HSE06 the capture releases over three times its relaxation energy, where one vibration gives far too little, and other routes usually take over. An attractive centre often captures much faster through its hydrogen-like states.", "direct_multiphonon_cross_section_at_300_K_cm²": {"HSE06": "under 1e-24", "DD-r²SCAN": "under 1e-24", "HISS": "under 1e-24", "r²SCAN": "under 1e-24"}, "in_HSE06": {"coupling_eV_per_u½Å": 0.014, "coupling_taken_at": "Ca_Hf–Ta_Hf(-2)", "Sommerfeld_factor_at_300_K": 45.0}}, "agreement_between_methods": {"the_level_lies": {"in the gap's upper half": "HSE06, DD-r²SCAN and HISS", "outside the gap": "r²SCAN"}, "the_lower_barrier_on_the_curves_is": {"the electron's": "HSE06, DD-r²SCAN, HISS and r²SCAN"}, "the_electron's_capture_is": {"not inverted": "HSE06, DD-r²SCAN, HISS and r²SCAN"}, "the_hole's_capture_is": {"inverted": "HSE06, DD-r²SCAN, HISS and r²SCAN"}, "range_of_λ_among_the_hybrids_as_percent_of_its_mean": 14}, "atoms_in_HSE06": {"orbital_that_takes_the_carrier": "By Löwdin's projections at x = 0.5 and one k-point, which can make like atoms differ, it has 62% on Ta1 (mostly d), and 4% on the half of the atoms that is furthest from the defect.", "bonds_and_near_distances_that_change_most_Å_from_-2_to_-3": ["O3–Ta1 2.033 → 2.122", "O1–Ta1 1.957 → 2.032", "Hf4–O4 2.227 → 2.159", "Hf2–O6 2.248 → 2.185", "O2–Ta1 1.993 → 2.049", "O3–Hf3 2.063 → 2.008"], "columns": "atom | place at x = 0, in Å from the defect's middle | move to x = 1, in Å | moments at x = 0 and 1, in μB | Bader charges likewise", "nearest_atoms": ["Ca1 | -1.23 -0.20 -1.07 | 0.02 0.01 0.02 | 0.01 0.01 | 1.59 1.59", "Ta1 | 1.23 0.20 1.07 | 0.07 -0.01 0.01 | 0.68 1.25 | 2.67 2.28", "O1 | 0.71 0.80 -0.72 | -0.04 0.07 0.00 | 0.01 0.03 | -1.32 -1.34", "O2 | -0.42 -0.91 1.00 | 0.01 -0.02 -0.01 | 0.03 0.03 | -1.32 -1.34", "O3 | 0.05 1.67 1.83 | -0.01 0.06 0.00 | 0.03 0.05 | -1.35 -1.36", "O4 | 1.86 -1.29 2.52 | 0.01 -0.06 0.06 | 0.02 0.05 | -1.40 -1.42", "O5 | -0.05 -1.90 -1.83 | 0.01 0.01 -0.01 | 0.00 0.00 | -1.35 -1.35", "O6 | 2.34 1.20 2.71 | 0.08 0.04 0.03 | 0.02 0.05 | -1.40 -1.42", "O7 | 2.32 -1.38 -0.09 | 0.01 -0.03 -0.01 | 0.02 0.03 | -1.41 -1.41", "O8 | 2.94 1.31 0.12 | 0.05 0.00 -0.04 | 0.03 0.04 | -1.41 -1.41", "O9 | -1.97 1.31 -2.59 | 0.00 0.00 0.00 | 0.00 0.00 | -1.40 -1.40", "O10 | -2.91 -1.44 0.00 | -0.01 0.01 0.00 | 0.00 0.00 | -1.41 -1.41", "O11 | -2.42 1.40 0.17 | -0.01 0.01 0.00 | 0.00 0.00 | -1.40 -1.40", "O12 | -2.45 -1.37 -2.80 | 0.00 0.00 0.00 | 0.00 0.00 | -1.41 -1.41", "Hf1 | 1.69 2.34 -1.50 | -0.01 -0.01 0.01 | 0.02 0.04 | 2.75 2.72", "Hf2 | 3.45 2.76 1.53 | -0.02 -0.02 -0.01 | 0.01 0.06 | 2.76 2.73", "Hf3 | -1.68 2.77 1.53 | 0.02 0.00 0.01 | 0.01 0.03 | 2.76 2.74", "Hf4 | 0.79 -2.84 3.71 | 0.01 0.00 0.01 | 0.01 0.01 | 2.76 2.76"]}, "curves_in_HSE06": {"columns": "x | Q in u½Å | the cell's energy in eV above its own minimum, of Ca_Hf–Ta_Hf(-2) | of Ca_Hf–Ta_Hf(-3). Brackets mark a point that the curve leaves out, as one charge's electrons are changing their state there or before it, and a dash one that wasn't obtained.", "points": ["-2.36 | -3.90 | 2.468 | –", "-1.65 | -2.72 | 1.367 | –", "-1.07 | -1.76 | 0.595 | –", "-0.52 | -0.85 | 0.140 | (0.679)", "0.00 | 0.00 | 0.000 | 0.418", "0.25 | 0.41 | 0.033 | 0.245", "0.50 | 0.82 | 0.132 | 0.112", "0.75 | 1.24 | 0.296 | 0.029", "1.00 | 1.65 | 0.526 | 0.000", "1.56 | 2.57 | 1.268 | 0.147", "2.12 | 3.49 | 2.338 | 0.605", "2.69 | 4.44 | (3.709) | 1.401", "3.30 | 5.44 | – | 2.599"]}, "host_crystal": {"primitive_cell_Å": ["5.1136 0.0000 -0.0068", "0.0000 5.1816 0.0000", "-0.8647 0.0000 5.2237"], "supercell_matrix": [[-1, 2, -1], [1, 2, 1], [2, -1, -1]], "nearest_image_Å": 12.4, "means_over_directions_in_r²SCAN": {"optical_permittivity": 4.55, "static_permittivity": 17.6, "mean_longitudinal_optical_phonon_meV": 83}, "masses_of_one_band_and_valley_in_HSE06": {"electron": {"density_of_states": 1.6, "harmonic_mean": 1.3}, "hole": {"density_of_states": 3.1, "harmonic_mean": 2.7}}}, "notes_on_the_results": {"notes_with_values_in_HSE06_unless_they_name_another_method": ["In the search for starts this pair at -3 lay above its separated parts at every Fermi level, so there it isn't bound, and would last only while they can't move.", "In r²SCAN the level lies outside the gap, so one of the two charges would give up its carrier to a band."]}, "run_times": ["HSE06 relaxation and search for lower electronic states in our DFT code, 3 runs (144 atoms): 44 to 60 s each on one H100.", "HSE06 in our DFT code: both charges' relaxations, the points of both curves, and the searches for lower electronic states (144 atoms): 355 s on one H100.", "HSE06 relaxation of the perfect supercell, and band edges in the primitive cell, in our DFT code (144 atoms): 19 s on one H200.", "HSE06 electron–phonon couplings with the band edges in our DFT code (144 atoms): 254 s on one H100.", "DD-r²SCAN in our DFT code: both charges' relaxations, the points of both curves, and the searches for lower electronic states (144 atoms): 420 s on one H100.", "DD-r²SCAN relaxation of the perfect supercell, and band edges in the primitive cell, in our DFT code (144 atoms): 17 s on one H200.", "HISS in our DFT code: both charges' relaxations, the points of both curves, and the searches for lower electronic states (144 atoms): 476 s on one H100.", "HISS relaxation of the perfect supercell, and band edges in the primitive cell, in our DFT code (144 atoms): 49 s on one H200.", "r²SCAN in our DFT code: both charges' relaxations, the points of both curves, and the searches for lower electronic states (144 atoms): 1,947 s on 32 vCPUs (AMD EPYC 9755).", "r²SCAN relaxation of the perfect supercell, and band edges in the primitive cell, in our DFT code (144 atoms): 20 s on 32 vCPUs (AMD EPYC)."]}